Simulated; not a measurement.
{"formula": "AgAu6Zn3", "space_group": "P2_1/m", "property": "electric field gradients and quadrupole couplings", "method": {"name": "r²SCAN", "program": "dft", "known_error": "These runs use's own PAW data, which differ from the ground state's."}, "notes": ["The gradients are for atoms at rest. Vzz is the tensor's principal value of largest size. A coupling is the size of eQVzz/h, for the isotope's tabulated quadrupole moment Q (Stone, IAEA, INDC(NDS)-0833, 2021). A site's number counts its element's sites in the structure's order.", "Spin–orbit coupling is left out, which can move the gradients at and beside Au. In our tests it moved some heavy elements' by next to nothing, and Bi's in Bi₂Se₃ by over half."], "caution": "Some of these results are doubtful; see the notes after them.", "structure": {"cell": {"a": 8.493, "b": 4.228, "c": 9.166, "beta": 95.5}, "sites": [["Ag", "2e", 0.053, 0.25, 0.4049], ["Au", "2e", 0.1674, 0.25, 0.7181], ["Au", "2e", 0.3758, 0.25, 0.3084], ["Au", "2e", 0.5287, 0.25, 0.8996], ["Au", "2e", 0.7293, 0.25, 0.4823], ["Au", "2e", 0.8411, 0.25, 0.7901], ["Au", "2e", 0.9391, 0.25, 0.094], ["Zn", "2e", 0.245, 0.25, 0.0219], ["Zn", "2e", 0.4484, 0.25, 0.6033], ["Zn", "2e", 0.6538, 0.25, 0.1889]], "relaxed_in": "r²SCAN", "starting_structure": "a calculated one from the Alexandria database"}, "values": {"sites": {"Ag": {"Vzz_1e21_V_per_m2": -0.5, "asymmetry": 0.76}, "Au1": {"Vzz_1e21_V_per_m2": 6.2, "asymmetry": 0.02, "Vzz_axis": "at 53° to its shortest bond (to Zn)", "isotope": "197Au", "quadrupole_coupling_size_MHz": 82.0, "highest_NQR_line_MHz": 41.0}, "Au2": {"Vzz_1e21_V_per_m2": -4.19, "asymmetry": 0.25, "Vzz_axis": "along b", "isotope": "197Au", "quadrupole_coupling_size_MHz": 55.5, "highest_NQR_line_MHz": 28.0}, "Au3": {"Vzz_1e21_V_per_m2": 9.61, "asymmetry": 0.2, "Vzz_axis": "at 52° to its shortest bond (to Zn)", "isotope": "197Au", "quadrupole_coupling_size_MHz": 127, "highest_NQR_line_MHz": 63.9}, "Au4": {"Vzz_1e21_V_per_m2": 2.89, "asymmetry": 0.43, "Vzz_axis": "at 56° to its shortest bond (to Zn)", "isotope": "197Au", "quadrupole_coupling_size_MHz": 38.2, "highest_NQR_line_MHz": 19.7}, "Au5": {"Vzz_1e21_V_per_m2": -4.07, "asymmetry": 0.28, "Vzz_axis": "at 25° to its shortest bond (to Au)", "isotope": "197Au", "quadrupole_coupling_size_MHz": 53.8, "highest_NQR_line_MHz": 27.3}, "Au6": {"Vzz_1e21_V_per_m2": 5.85, "asymmetry": 0.48, "Vzz_axis": "at 25° to its shortest bond (to Zn)", "isotope": "197Au", "quadrupole_coupling_size_MHz": 77.3, "highest_NQR_line_MHz": 40.1}, "Zn1": {"Vzz_1e21_V_per_m2": 0.52, "asymmetry": 0.98, "isotope": "67Zn", "quadrupole_coupling_size_MHz": 1.54, "highest_NQR_line_MHz": 0.408}, "Zn2": {"Vzz_1e21_V_per_m2": 0.86, "asymmetry": 0.61, "isotope": "67Zn", "quadrupole_coupling_size_MHz": 2.55, "highest_NQR_line_MHz": 0.719}, "Zn3": {"Vzz_1e21_V_per_m2": -1.27, "asymmetry": 0.77, "isotope": "67Zn", "quadrupole_coupling_size_MHz": 3.75, "highest_NQR_line_MHz": 1.03}}}, "ground_state": {"method": "r²SCAN", "program": "dft", "energy_above_hull_meV_per_atom": 9, "magnetic_order": "none"}, "notes_on_the_results": {"notes": ["At Au1, a coarser mesh of k-points changes the gradient by 9%.", "At Au2, a coarser mesh of k-points changes the gradient by 9%.", "At Au5, a coarser mesh of k-points changes the gradient by 7%.", "At Au6, a coarser mesh of k-points changes the gradient by 7%.", "By Löwdin's projections in the DFT code, Au1's d orbitals hold 9.78 electrons, and dxy + dx²−y² − (dxz + dyz)/2 − dz² is −0.01, with z along the axis of Vzz; Au3's d orbitals hold 9.78 electrons, and dxy + dx²−y² − (dxz + dyz)/2 − dz² is −0.01, with z along the axis of Vzz; Au6's d orbitals hold 9.78 electrons, and dxy + dx²−y² − (dxz + dyz)/2 − dz² is +0.01, with z along the axis of Vzz. These counts move charge from anions to cations, so they compare only between sites with like neighbours, and to about 0.03 electron. A positive imbalance makes Vzz more positive, but uneven p orbitals, which aren't counted, often outweigh it.", "The gradient at Au1, Au2, Au3, Au4, Au5 and Au6 is less sure than the known error says. Those of linear gold(I) were 11 to 38% too small, and those of square-planar gold(III) up to 1.9 mm/s off, most of all where the measured one is near zero.", "At Ag, Zn1, Zn2 and Zn3, a coarser mesh of k-points may change the gradient by up to a quarter, or by 0.04 × 10²¹ V/m² where it is small.", "Where the asymmetry is near 1, Vzz's sign and axis say little."]}, "run_times": {"this_property": ["r²SCAN single point with electric field gradients (20 atoms, 560 k-points): 98 s on 16 vCPUs (Intel Xeon).", "r²SCAN single point with electric field gradients on a coarser k-mesh as a check (20 atoms, 300 k-points): 71 s on 16 vCPUs (Intel Xeon).", "r²SCAN single point (20 atoms, 300 k-points): 48 s on 16 vCPUs (Intel Xeon).", "Together these used 58 vCPU-minutes."]}}